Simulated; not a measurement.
{"material": "amorphous Tb₀.₉Ta₀.₁O₁.₃₇N₀.₁₅ on GaN", "family": "amorphous insulators on GaN and silicon carbide", "design": {"channel": "GaN", "host": "Tb", "guest": "Ta", "share": 0.1, "nitrogen": 0.1}, "what": "one periodic stack of amorphous Tb₀.₉Ta₀.₁O₁.₃₇N₀.₁₅ and GaN(0001), with two interfaces", "formula": "Ga120Ta4Tb37H18N127O64", "method": "Quenched from the melt with the learned potential PET-MAD, and partly relaxed in r²SCAN (our DFT code) with the channel's inner planes held. The barriers use this stack's line-up, HSE06 edges for the channel, and dielectric-dependent PBE0 edges for the vibrating glass. The channel is two mirrored halves, whose backs are capped with hydrogen and face each other across a gap.", "check_against_measurements": {"summary": "Barriers for holes were compared with 18 photoemission values from three groups, mostly of simple oxides on GaN. A change of insulator within one group's values was 0.63 eV off, against 1.03 eV for predicting no change, but among the metal oxides alone it was hardly better than predicting no change. Barriers for electrons failed the same check (1.6 eV off, no better than no change), and oxynitrides, the interface's own dipole and the other properties are unchecked.", "properties": {"barrier for holes": {"bar": "missed, with an error in a change of 0.63 eV, where 0.5 was allowed and predicting no change gives 1.03", "least_change_taken_as_resolved": "0.65 eV"}}, "failed": {"barrier for electrons": "an error in a change of 1.63 eV, against a bar of 0.50 and 1.60 for predicting no change"}}, "known_limit": "Against 12 measured cases on GaN and SiC, ten of this method's conduction edges were within about 0.8 eV, as often high as low. MgO's was about 3 eV too low, and that of an oxide of Al and Ti 1.5 eV too high. So a change in the barrier for electrons between insulators was no better than predicting none. Where our DFT code holds a lanthanide's 4f shell in the core, it uses pslibrary's PAW files with an added f projector. That projector was set by agreement with VASP, so a repeat in VASP isn't wholly independent.", "caveats": ["The learned potential treated Tb as Y. DFT has Tb with its 4f shell in the core, so the edges leave out any 4f levels.", "By our own rule, a cell is partly crystallised if its cations' strongest Bragg peak is over half a perfect crystal's. Glassy ones have 0.15 to 0.4 of it, and some lie between.", "The hybrid's gaps of these glasses can miss those of real films by about 2 eV either way. Silica's is 9.9 eV against a measured 8.9 (Afanas'ev and Stesmans, 2000), and MgO's barriers on GaN are 2.3 eV for holes and 0.1 for electrons, against a measured 1.2 and 2.8 (Supardan and colleagues, 2019)."], "quench_ps": 13.8, "partly_crystallised": false, "strongest_bragg_peak_of_the_cations": 0.439, "barriers_ev": {"electrons": 2.315, "holes": -0.798}, "r2scan_gap_at_one_k_point_ev": 0.92, "largest_force_left_ev_angstrom": 0.026, "structure_from_learned_potential": {"lattice_angstrom": [[9.567, 5.524, 0.0], [-9.567, 5.524, 0.0], [0.0, 0.0, 45.972]], "sites_fractional": [["Ga", 0.9863, 0.49, 0.6103], ["Ga", 0.1645, 0.8305, 0.601], ["Ga", 0.9995, 0.9997, 0.6126], ["Ga", 0.1636, 0.3305, 0.6101], ["Ga", 0.333, 0.6672, 0.6129], ["Ga", 0.3285, 0.1665, 0.607], ["Ga", 0.4988, 0.498, 0.603], ["Ga", 0.6628, 0.8312, 0.6139], ["Ga", 0.4947, 0.9966, 0.6121], ["Ga", 0.6637, 0.3332, 0.6126], ["Ga", 0.8339, 0.6605, 0.6134], ["Ga", 0.8321, 0.1667, 0.6034], ["N", 0.1613, 0.6594, 0.5971], ["N", 0.3324, 0.9985, 0.5949], ["N", 0.1592, 0.1636, 0.5951], ["N", 0.3318, 0.5008, 0.5966], ["N", 0.4981, 0.8319, 0.5974], ["N", 0.4999, 0.3323, 0.5948], ["N", 0.6689, 0.6675, 0.5981], ["N", 0.8302, 0.9963, 0.5977], ["N", 0.6621, 0.1644, 0.5974], ["N", 0.8259, 0.496, 0.5957], ["N", 0.996, 0.8316, 0.5965], ["N", 0.9992, 0.3316, 0.5945], ["Ga", 0.1662, 0.6632, 0.5533], ["Ga", 0.3354, 0.0013, 0.5523], ["Ga", 0.1648, 0.1661, 0.5535], ["Ga", 0.3318, 0.5002, 0.5533], ["Ga", 0.5001, 0.8332, 0.5549], ["Ga", 0.5011, 0.3327, 0.5526], ["Ga", 0.6692, 0.6688, 0.5541], ["Ga", 0.833, 0.998, 0.5539], ["Ga", 0.6646, 0.1668, 0.5537], ["Ga", 0.832, 0.4996, 0.5541], ["Ga", 0.9972, 0.8332, 0.5533], ["Ga", 0.001, 0.3341, 0.5525], ["N", 0.0, 0.5, 0.5399], ["N", 0.1667, 0.8333, 0.5399], ["N", 0.0, 0.0, 0.5399], ["N", 0.1667, 0.3333, 0.5399], ["N", 0.3333, 0.6667, 0.5399], ["N", 0.3333, 0.1667, 0.5399], ["N", 0.5, 0.5, 0.5399], ["N", 0.6667, 0.8333, 0.5399], ["N", 0.5, 0.0, 0.5399], ["N", 0.6667, 0.3333, 0.5399], ["N", 0.8333, 0.6667, 0.5399], ["N", 0.8333, 0.1667, 0.5399], ["Ga", 0.0, 0.5, 0.4973], ["Ga", 0.1667, 0.8333, 0.4973], ["Ga", 0.0, 0.0, 0.4973], ["Ga", 0.1667, 0.3333, 0.4973], ["Ga", 0.3333, 0.6667, 0.4973], ["Ga", 0.3333, 0.1667, 0.4973], ["Ga", 0.5, 0.5, 0.4973], ["Ga", 0.6667, 0.8333, 0.4973], ["Ga", 0.5, 0.0, 0.4973], ["Ga", 0.6667, 0.3333, 0.4973], ["Ga", 0.8333, 0.6667, 0.4973], ["Ga", 0.8333, 0.1667, 0.4973], ["N", 0.1667, 0.6667, 0.4834], ["N", 0.3333, 1.0, 0.4834], ["N", 0.1667, 0.1667, 0.4834], ["N", 0.3333, 0.5, 0.4834], ["N", 0.5, 0.8333, 0.4834], ["N", 0.5, 0.3333, 0.4834], ["N", 0.6667, 0.6667, 0.4834], ["N", 0.8333, 1.0, 0.4834], ["N", 0.6667, 0.1667, 0.4834], ["N", 0.8333, 0.5, 0.4834], ["N", 0.0, 0.8333, 0.4834], ["N", 1.0, 0.3333, 0.4834], ["Ga", 0.1667, 0.6667, 0.4408], ["Ga", 0.3333, 1.0, 0.4408], ["Ga", 0.1667, 0.1667, 0.4408], ["Ga", 0.3333, 0.5, 0.4408], ["Ga", 0.5, 0.8333, 0.4408], ["Ga", 0.5, 0.3333, 0.4408], ["Ga", 0.6667, 0.6667, 0.4408], ["Ga", 0.8333, 1.0, 0.4408], ["Ga", 0.6667, 0.1667, 0.4408], ["Ga", 0.8333, 0.5, 0.4408], ["Ga", 0.0, 0.8333, 0.4408], ["Ga", 1.0, 0.3333, 0.4408], ["N", 0.0, 0.5, 0.4269], ["N", 0.1667, 0.8333, 0.4269], ["N", 0.0, 0.0, 0.4269], ["N", 0.1667, 0.3333, 0.4269], ["N", 0.3333, 0.6667, 0.4269], ["N", 0.3333, 0.1667, 0.4269], ["N", 0.5, 0.5, 0.4269], ["N", 0.6667, 0.8333, 0.4269], ["N", 0.5, 0.0, 0.4269], ["N", 0.6667, 0.3333, 0.4269], ["N", 0.8333, 0.6667, 0.4269], ["N", 0.8333, 0.1667, 0.4269], ["Ga", 0.0, 0.5, 0.3843], ["Ga", 0.1667, 0.8333, 0.3843], ["Ga", 0.0, 0.0, 0.3843], ["Ga", 0.1667, 0.3333, 0.3843], ["Ga", 0.3333, 0.6667, 0.3843], ["Ga", 0.3333, 0.1667, 0.3843], ["Ga", 0.5, 0.5, 0.3843], ["Ga", 0.6667, 0.8333, 0.3843], ["Ga", 0.5, 0.0, 0.3843], ["Ga", 0.6667, 0.3333, 0.3843], ["Ga", 0.8333, 0.6667, 0.3843], ["Ga", 0.8333, 0.1667, 0.3843], ["N", 0.1667, 0.6667, 0.3704], ["N", 0.3333, 1.0, 0.3704], ["N", 0.1667, 0.1667, 0.3704], ["N", 0.3333, 0.5, 0.3704], ["N", 0.5, 0.8333, 0.3704], ["N", 0.5, 0.3333, 0.3704], ["N", 0.6667, 0.6667, 0.3704], ["N", 0.8333, 1.0, 0.3704], ["N", 0.6667, 0.1667, 0.3704], ["N", 0.8333, 0.5, 0.3704], ["N", 0.0, 0.8333, 0.3704], ["N", 1.0, 0.3333, 0.3704], ["H", 0.3333, 1.0, 0.3482], ["H", 0.1667, 0.1667, 0.3482], ["H", 0.3333, 0.5, 0.3482], ["H", 0.5, 0.8333, 0.3482], ["H", 0.6667, 0.6667, 0.3482], ["H", 0.6667, 0.1667, 0.3482], ["H", 0.8333, 0.5, 0.3482], ["H", 0.0, 0.8333, 0.3482], ["H", 1.0, 0.3333, 0.3482], ["Ga", 0.0004, 0.5124, 0.9972], ["Ga", 0.1691, 0.8395, 0.0033], ["Ga", 0.9957, 0.9943, 0.9967], ["Ga", 0.163, 0.3461, 0.9989], ["Ga", 0.3354, 0.6694, 0.0088], ["Ga", 0.3342, 0.1704, 0.9966], ["Ga", 0.4971, 0.4965, 0.0018], ["Ga", 0.6641, 0.8354, 0.9973], ["Ga", 0.4956, 0.0013, 0.9984], ["Ga", 0.6759, 0.3339, 0.002], ["Ga", 0.8206, 0.6634, 0.0002], ["Ga", 0.8283, 0.161, 0.9993], ["N", 0.1681, 0.6701, 0.015], ["N", 0.3347, 0.008, 0.0146], ["N", 0.1642, 0.1722, 0.01], ["N", 0.3321, 0.5002, 0.0155], ["N", 0.5011, 0.8381, 0.0139], ["N", 0.5021, 0.3313, 0.0135], ["N", 0.6598, 0.6683, 0.0143], ["N", 0.8321, 0.9963, 0.0133], ["N", 0.6633, 0.1604, 0.0144], ["N", 0.8364, 0.5074, 0.0146], ["N", 0.9941, 0.8291, 0.0136], ["N", 0.994, 0.3388, 0.0122], ["Ga", 0.1645, 0.6663, 0.0578], ["Ga", 0.335, 0.0024, 0.0566], ["Ga", 0.1663, 0.1667, 0.0548], ["Ga", 0.3331, 0.4979, 0.0581], ["Ga", 0.5033, 0.8368, 0.0571], ["Ga", 0.4999, 0.3318, 0.0562], ["Ga", 0.6664, 0.6676, 0.0566], ["Ga", 0.8337, 0.9994, 0.0557], ["Ga", 0.6664, 0.1653, 0.0565], ["Ga", 0.8344, 0.5016, 0.0567], ["Ga", 0.9981, 0.833, 0.0563], ["Ga", 0.9986, 0.334, 0.0555], ["N", 0.0, 0.5, 0.0704], ["N", 0.1667, 0.8333, 0.0704], ["N", 0.0, 0.0, 0.0704], ["N", 0.1667, 0.3333, 0.0704], ["N", 0.3333, 0.6667, 0.0704], ["N", 0.3333, 0.1667, 0.0704], ["N", 0.5, 0.5, 0.0704], ["N", 0.6667, 0.8333, 0.0704], ["N", 0.5, 0.0, 0.0704], ["N", 0.6667, 0.3333, 0.0704], ["N", 0.8333, 0.6667, 0.0704], ["N", 0.8333, 0.1667, 0.0704], ["Ga", 0.0, 0.5, 0.113], ["Ga", 0.1667, 0.8333, 0.113], ["Ga", 0.0, 0.0, 0.113], ["Ga", 0.1667, 0.3333, 0.113], ["Ga", 0.3333, 0.6667, 0.113], ["Ga", 0.3333, 0.1667, 0.113], ["Ga", 0.5, 0.5, 0.113], ["Ga", 0.6667, 0.8333, 0.113], ["Ga", 0.5, 0.0, 0.113], ["Ga", 0.6667, 0.3333, 0.113], ["Ga", 0.8333, 0.6667, 0.113], ["Ga", 0.8333, 0.1667, 0.113], ["N", 0.1667, 0.6667, 0.1269], ["N", 0.3333, 1.0, 0.1269], ["N", 0.1667, 0.1667, 0.1269], ["N", 0.3333, 0.5, 0.1269], ["N", 0.5, 0.8333, 0.1269], ["N", 0.5, 0.3333, 0.1269], ["N", 0.6667, 0.6667, 0.1269], ["N", 0.8333, 1.0, 0.1269], ["N", 0.6667, 0.1667, 0.1269], ["N", 0.8333, 0.5, 0.1269], ["N", 0.0, 0.8333, 0.1269], ["N", 1.0, 0.3333, 0.1269], ["Ga", 0.1667, 0.6667, 0.1695], ["Ga", 0.3333, 1.0, 0.1695], ["Ga", 0.1667, 0.1667, 0.1695], ["Ga", 0.3333, 0.5, 0.1695], ["Ga", 0.5, 0.8333, 0.1695], ["Ga", 0.5, 0.3333, 0.1695], ["Ga", 0.6667, 0.6667, 0.1695], ["Ga", 0.8333, 1.0, 0.1695], ["Ga", 0.6667, 0.1667, 0.1695], ["Ga", 0.8333, 0.5, 0.1695], ["Ga", 0.0, 0.8333, 0.1695], ["Ga", 1.0, 0.3333, 0.1695], ["N", 0.0, 0.5, 0.1834], ["N", 0.1667, 0.8333, 0.1834], ["N", 0.0, 0.0, 0.1834], ["N", 0.1667, 0.3333, 0.1834], ["N", 0.3333, 0.6667, 0.1834], ["N", 0.3333, 0.1667, 0.1834], ["N", 0.5, 0.5, 0.1834], ["N", 0.6667, 0.8333, 0.1834], ["N", 0.5, 0.0, 0.1834], ["N", 0.6667, 0.3333, 0.1834], ["N", 0.8333, 0.6667, 0.1834], ["N", 0.8333, 0.1667, 0.1834], ["Ga", 0.0, 0.5, 0.226], ["Ga", 0.1667, 0.8333, 0.226], ["Ga", 0.0, 0.0, 0.226], ["Ga", 0.1667, 0.3333, 0.226], ["Ga", 0.3333, 0.6667, 0.226], ["Ga", 0.3333, 0.1667, 0.226], ["Ga", 0.5, 0.5, 0.226], ["Ga", 0.6667, 0.8333, 0.226], ["Ga", 0.5, 0.0, 0.226], ["Ga", 0.6667, 0.3333, 0.226], ["Ga", 0.8333, 0.6667, 0.226], ["Ga", 0.8333, 0.1667, 0.226], ["N", 0.1667, 0.6667, 0.2399], ["N", 0.3333, 1.0, 0.2399], ["N", 0.1667, 0.1667, 0.2399], ["N", 0.3333, 0.5, 0.2399], ["N", 0.5, 0.8333, 0.2399], ["N", 0.5, 0.3333, 0.2399], ["N", 0.6667, 0.6667, 0.2399], ["N", 0.8333, 1.0, 0.2399], ["N", 0.6667, 0.1667, 0.2399], ["N", 0.8333, 0.5, 0.2399], ["N", 0.0, 0.8333, 0.2399], ["N", 1.0, 0.3333, 0.2399], ["H", 0.3333, 1.0, 0.2621], ["H", 0.1667, 0.1667, 0.2621], ["H", 0.3333, 0.5, 0.2621], ["H", 0.5, 0.8333, 0.2621], ["H", 0.6667, 0.6667, 0.2621], ["H", 0.6667, 0.1667, 0.2621], ["H", 0.8333, 0.5, 0.2621], ["H", 0.0, 0.8333, 0.2621], ["H", 1.0, 0.3333, 0.2621], ["O", 0.695, 0.0217, 0.6981], ["N", 0.4359, 0.3204, 0.8095], ["O", 0.4552, 0.4697, 0.7547], ["O", 0.8704, 0.6561, 0.6514], ["O", 0.1628, 0.7933, 0.8412], ["N", 0.1144, 0.4907, 0.902], ["Tb", 0.0665, 0.8214, 0.6747], ["Tb", 0.8526, 0.9991, 0.9287], ["O", 0.0204, 0.1204, 0.7099], ["O", 0.2811, 0.1051, 0.8556], ["O", 0.2238, 0.0136, 0.6952], ["N", 0.6393, 0.8166, 0.9561], ["Tb", 0.9019, 0.3345, 0.936], ["O", 0.2513, 0.4834, 0.7107], ["N", 0.0365, 0.562, 0.9566], ["N", 0.5944, 0.9813, 0.7623], ["O", 0.4828, 0.4797, 0.9619], ["Tb", 0.513, 0.878, 0.9197], ["O", 0.156, 0.19, 0.7653], ["Tb", 0.6905, 0.1171, 0.802], ["Tb", 0.9915, 0.7547, 0.9383], ["O", 0.092, 0.9672, 0.8113], ["O", 0.6827, 0.5036, 0.7134], ["Ta", 0.3123, 0.0005, 0.9356], ["Tb", 0.6538, 0.1734, 0.8723], ["Tb", 0.0807, 0.9227, 0.8647], ["O", 0.8284, 0.1394, 0.9599], ["Tb", 0.6735, 0.4366, 0.809], ["O", 0.059, 0.6385, 0.6946], ["O", 0.5636, 0.47, 0.9104], ["Tb", 0.4763, 0.5265, 0.7114], ["O", 0.2787, 0.7824, 0.9204], ["O", 0.9446, 0.8359, 0.7072], ["O", 0.1554, 0.4848, 0.7707], ["O", 0.3467, 0.8184, 0.7185], ["O", 0.4134, 0.6312, 0.9234], ["O", 0.3889, 0.3004, 0.7024], ["O", 0.2844, 0.7916, 0.7793], ["O", 0.496, 0.0349, 0.8264], ["Tb", 0.1336, 0.4975, 0.6746], ["Tb", 0.7171, 0.8517, 0.8573], ["Tb", 0.0113, 0.3994, 0.8072], ["O", 0.9208, 0.5319, 0.8227], ["O", 0.731, 0.3389, 0.9643], ["Tb", 0.3652, 0.575, 0.8753], ["O", 0.895, 0.9065, 0.7639], ["Ta", 0.4057, 0.9289, 0.7534], ["O", 0.7237, 0.7547, 0.905], ["O", 0.6761, 0.2928, 0.7771], ["O", 0.9417, 0.3687, 0.7138], ["O", 0.0202, 0.2088, 0.9174], ["Tb", 0.4592, 0.162, 0.6782], ["Tb", 0.5783, 0.3078, 0.9338], ["N", 0.3428, 0.1711, 0.9538], ["Tb", 0.9828, 0.077, 0.798], ["Tb", 0.324, 0.0852, 0.8098], ["O", 0.9476, 0.4346, 0.6475], ["Tb", 0.7509, 0.176, 0.7322], ["O", 0.1594, 0.3378, 0.6492], ["O", 0.4702, 0.0937, 0.9077], ["O", 0.5411, 0.5685, 0.856], ["O", 0.7413, 0.6322, 0.7853], ["O", 0.211, 0.5615, 0.8406], ["Tb", 0.649, 0.8016, 0.775], ["O", 0.9005, 0.2171, 0.7744], ["Ta", 0.2031, 0.592, 0.9347], ["O", 0.462, 0.6815, 0.8008], ["Tb", 0.3394, 0.449, 0.7943], ["O", 0.6405, 0.3627, 0.8554], ["Tb", 0.8244, 0.9299, 0.6899], ["O", 0.3268, 0.1779, 0.6451], ["O", 0.9767, 0.9485, 0.9577], ["O", 0.4691, 0.9843, 0.9585], ["Tb", 0.7335, 0.5762, 0.8776], ["O", 0.1151, 0.2844, 0.8226], ["Tb", 0.033, 0.2391, 0.8688], ["O", 0.0011, 0.9884, 0.6522], ["O", 0.1887, 0.4215, 0.9601], ["O", 0.4847, 0.8014, 0.8675], ["O", 0.1833, 0.8651, 0.964], ["O", 0.7562, 0.3339, 0.9051], ["Tb", 0.8122, 0.4563, 0.683], ["O", 0.7461, 0.9489, 0.8131], ["Tb", 0.9653, 0.7431, 0.8041], ["Tb", 0.1857, 0.1884, 0.6766], ["O", 0.706, 0.0236, 0.8962], ["O", 0.9551, 0.6817, 0.8935], ["O", 0.8437, 0.2386, 0.8423], ["O", 0.264, 0.343, 0.885], ["O", 0.7744, 0.6456, 0.9586], ["Tb", 0.2372, 0.295, 0.931], ["O", 0.942, 0.0166, 0.8684], ["O", 0.6567, 0.8292, 0.6534], ["O", 0.468, 0.9905, 0.6514], ["O", 0.1545, 0.9535, 0.9117], ["N", 0.3506, 0.0668, 0.7573], ["Tb", 0.0884, 0.3089, 0.739], ["O", 0.0164, 0.7183, 0.7572], ["O", 0.3257, 0.6696, 0.6525], ["O", 0.642, 0.3265, 0.6516], ["O", 0.608, 0.2271, 0.7136], ["Ta", 0.6098, 0.6451, 0.939], ["Tb", 0.3643, 0.7887, 0.8255], ["Tb", 0.1403, 0.6357, 0.74], ["O", 0.8463, 0.749, 0.8449], ["Tb", 0.8118, 0.6844, 0.7395], ["O", 0.647, 0.7494, 0.7221], ["Tb", 0.1126, 0.0022, 0.7394], ["Tb", 0.4983, 0.8537, 0.6803], ["Tb", 0.054, 0.5988, 0.8642], ["Tb", 0.506, 0.2957, 0.7471], ["Tb", 0.4235, 0.3214, 0.859]]}, "structure_after_r2scan": {"lattice_angstrom": [[9.567, 5.524, 0.0], [-9.567, 5.524, 0.0], [0.0, 0.0, 45.972]], "sites_fractional": [["Ga", 0.9875, 0.4892, 0.6109], ["Ga", 0.1659, 0.831, 0.6016], ["Ga", 0.0022, 0.0014, 0.6134], ["Ga", 0.1635, 0.329, 0.6099], ["Ga", 0.3347, 0.6666, 0.6134], ["Ga", 0.3309, 0.1685, 0.6087], ["Ga", 0.4998, 0.4974, 0.6037], ["Ga", 0.665, 0.8313, 0.614], ["Ga", 0.4963, 0.9966, 0.6124], ["Ga", 0.6653, 0.3342, 0.6127], ["Ga", 0.8353, 0.6608, 0.6137], ["Ga", 0.8344, 0.1691, 0.605], ["N", 0.1631, 0.66, 0.5974], ["N", 0.3337, 0.9999, 0.5956], ["N", 0.1621, 0.1633, 0.5953], ["N", 0.333, 0.5004, 0.5966], ["N", 0.4995, 0.8318, 0.5975], ["N", 0.5013, 0.3326, 0.5948], ["N", 0.6697, 0.6671, 0.598], ["N", 0.8324, 0.9982, 0.598], ["N", 0.6636, 0.1646, 0.5975], ["N", 0.8283, 0.4966, 0.5958], ["N", 0.9977, 0.8324, 0.5967], ["N", 0.0001, 0.332, 0.5943], ["Ga", 0.1662, 0.663, 0.5538], ["Ga", 0.3356, 0.0019, 0.553], ["Ga", 0.1652, 0.1659, 0.5539], ["Ga", 0.332, 0.5002, 0.5537], ["Ga", 0.5002, 0.8332, 0.5552], ["Ga", 0.501, 0.3326, 0.553], ["Ga", 0.6691, 0.6686, 0.5544], ["Ga", 0.8334, 0.9987, 0.5546], ["Ga", 0.6652, 0.1669, 0.5543], ["Ga", 0.8322, 0.4996, 0.5544], ["Ga", 0.9972, 0.8334, 0.5538], ["Ga", 0.0007, 0.3339, 0.5528], ["N", 0.0, 0.5, 0.5399], ["N", 0.1667, 0.8333, 0.5399], ["N", 0.0, 0.0, 0.5399], ["N", 0.1667, 0.3333, 0.5399], ["N", 0.3333, 0.6667, 0.5399], ["N", 0.3333, 0.1667, 0.5399], ["N", 0.5, 0.5, 0.5399], ["N", 0.6667, 0.8333, 0.5399], ["N", 0.5, 0.0, 0.5399], ["N", 0.6667, 0.3333, 0.5399], ["N", 0.8333, 0.6667, 0.5399], ["N", 0.8333, 0.1667, 0.5399], ["Ga", 0.0, 0.5, 0.4973], ["Ga", 0.1667, 0.8333, 0.4973], ["Ga", 0.0, 0.0, 0.4973], ["Ga", 0.1667, 0.3333, 0.4973], ["Ga", 0.3333, 0.6667, 0.4973], ["Ga", 0.3333, 0.1667, 0.4973], ["Ga", 0.5, 0.5, 0.4973], ["Ga", 0.6667, 0.8333, 0.4973], ["Ga", 0.5, 0.0, 0.4973], ["Ga", 0.6667, 0.3333, 0.4973], ["Ga", 0.8333, 0.6667, 0.4973], ["Ga", 0.8333, 0.1667, 0.4973], ["N", 0.1667, 0.6667, 0.4834], ["N", 0.3333, 1.0, 0.4834], ["N", 0.1667, 0.1667, 0.4834], ["N", 0.3333, 0.5, 0.4834], ["N", 0.5, 0.8333, 0.4834], ["N", 0.5, 0.3333, 0.4834], ["N", 0.6667, 0.6667, 0.4834], ["N", 0.8333, 1.0, 0.4834], ["N", 0.6667, 0.1667, 0.4834], ["N", 0.8333, 0.5, 0.4834], ["N", 0.0, 0.8333, 0.4834], ["N", 1.0, 0.3333, 0.4834], ["Ga", 0.1667, 0.6667, 0.4408], ["Ga", 0.3333, 1.0, 0.4408], ["Ga", 0.1667, 0.1667, 0.4408], ["Ga", 0.3333, 0.5, 0.4408], ["Ga", 0.5, 0.8333, 0.4408], ["Ga", 0.5, 0.3333, 0.4408], ["Ga", 0.6667, 0.6667, 0.4408], ["Ga", 0.8333, 1.0, 0.4408], ["Ga", 0.6667, 0.1667, 0.4408], ["Ga", 0.8333, 0.5, 0.4408], ["Ga", 0.0, 0.8333, 0.4408], ["Ga", 1.0, 0.3333, 0.4408], ["N", 0.0, 0.5, 0.4269], ["N", 0.1667, 0.8333, 0.4269], ["N", 0.0, 0.0, 0.4269], ["N", 0.1667, 0.3333, 0.4269], ["N", 0.3333, 0.6667, 0.4269], ["N", 0.3333, 0.1667, 0.4269], ["N", 0.5, 0.5, 0.4269], ["N", 0.6667, 0.8333, 0.4269], ["N", 0.5, 0.0, 0.4269], ["N", 0.6667, 0.3333, 0.4269], ["N", 0.8333, 0.6667, 0.4269], ["N", 0.8333, 0.1667, 0.4269], ["Ga", 0.0, 0.5, 0.3843], ["Ga", 0.1667, 0.8333, 0.3843], ["Ga", 0.0, 0.0, 0.3843], ["Ga", 0.1667, 0.3333, 0.3843], ["Ga", 0.3333, 0.6667, 0.3843], ["Ga", 0.3333, 0.1667, 0.3843], ["Ga", 0.5, 0.5, 0.3843], ["Ga", 0.6667, 0.8333, 0.3843], ["Ga", 0.5, 0.0, 0.3843], ["Ga", 0.6667, 0.3333, 0.3843], ["Ga", 0.8333, 0.6667, 0.3843], ["Ga", 0.8333, 0.1667, 0.3843], ["N", 0.1667, 0.6667, 0.3704], ["N", 0.3333, 1.0, 0.3704], ["N", 0.1667, 0.1667, 0.3704], ["N", 0.3333, 0.5, 0.3704], ["N", 0.5, 0.8333, 0.3704], ["N", 0.5, 0.3333, 0.3704], ["N", 0.6667, 0.6667, 0.3704], ["N", 0.8333, 1.0, 0.3704], ["N", 0.6667, 0.1667, 0.3704], ["N", 0.8333, 0.5, 0.3704], ["N", 0.0, 0.8333, 0.3704], ["N", 1.0, 0.3333, 0.3704], ["H", 0.3333, 1.0, 0.3482], ["H", 0.1667, 0.1667, 0.3482], ["H", 0.3333, 0.5, 0.3482], ["H", 0.5, 0.8333, 0.3482], ["H", 0.6667, 0.6667, 0.3482], ["H", 0.6667, 0.1667, 0.3482], ["H", 0.8333, 0.5, 0.3482], ["H", 0.0, 0.8333, 0.3482], ["H", 1.0, 0.3333, 0.3482], ["Ga", 0.0032, 0.5127, 0.997], ["Ga", 0.1721, 0.84, 0.0035], ["Ga", 0.9972, 0.9933, 0.9971], ["Ga", 0.1655, 0.3463, 0.9989], ["Ga", 0.3363, 0.6677, 0.0082], ["Ga", 0.3381, 0.1709, 0.9963], ["Ga", 0.5, 0.4972, 0.0022], ["Ga", 0.6665, 0.8357, 0.9974], ["Ga", 0.4977, 0.0007, 0.9991], ["Ga", 0.6792, 0.3338, 0.0018], ["Ga", 0.8232, 0.6636, 0.0002], ["Ga", 0.831, 0.1605, 0.9989], ["N", 0.1705, 0.6706, 0.0153], ["N", 0.3373, 0.0089, 0.0149], ["N", 0.1669, 0.1723, 0.01], ["N", 0.3346, 0.4998, 0.0158], ["N", 0.5022, 0.8367, 0.0141], ["N", 0.5057, 0.332, 0.0136], ["N", 0.6627, 0.6687, 0.0145], ["N", 0.8343, 0.9963, 0.0136], ["N", 0.6664, 0.1604, 0.0145], ["N", 0.8388, 0.5076, 0.0146], ["N", 0.9969, 0.8287, 0.014], ["N", 0.9964, 0.3388, 0.0123], ["Ga", 0.1649, 0.6664, 0.0575], ["Ga", 0.3352, 0.0027, 0.0565], ["Ga", 0.1666, 0.1669, 0.0544], ["Ga", 0.3333, 0.4981, 0.0579], ["Ga", 0.5031, 0.8364, 0.0569], ["Ga", 0.5004, 0.3317, 0.056], ["Ga", 0.6668, 0.6679, 0.0564], ["Ga", 0.8337, 0.9994, 0.0556], ["Ga", 0.6669, 0.1653, 0.0563], ["Ga", 0.8347, 0.5017, 0.0564], ["Ga", 0.9983, 0.8327, 0.0562], ["Ga", 0.9988, 0.334, 0.0552], ["N", 0.0, 0.5, 0.0704], ["N", 0.1667, 0.8333, 0.0704], ["N", 0.0, 0.0, 0.0704], ["N", 0.1667, 0.3333, 0.0704], ["N", 0.3333, 0.6667, 0.0704], ["N", 0.3333, 0.1667, 0.0704], ["N", 0.5, 0.5, 0.0704], ["N", 0.6667, 0.8333, 0.0704], ["N", 0.5, 0.0, 0.0704], ["N", 0.6667, 0.3333, 0.0704], ["N", 0.8333, 0.6667, 0.0704], ["N", 0.8333, 0.1667, 0.0704], ["Ga", 0.0, 0.5, 0.113], ["Ga", 0.1667, 0.8333, 0.113], ["Ga", 0.0, 0.0, 0.113], ["Ga", 0.1667, 0.3333, 0.113], ["Ga", 0.3333, 0.6667, 0.113], ["Ga", 0.3333, 0.1667, 0.113], ["Ga", 0.5, 0.5, 0.113], ["Ga", 0.6667, 0.8333, 0.113], ["Ga", 0.5, 0.0, 0.113], ["Ga", 0.6667, 0.3333, 0.113], ["Ga", 0.8333, 0.6667, 0.113], ["Ga", 0.8333, 0.1667, 0.113], ["N", 0.1667, 0.6667, 0.1269], ["N", 0.3333, 1.0, 0.1269], ["N", 0.1667, 0.1667, 0.1269], ["N", 0.3333, 0.5, 0.1269], ["N", 0.5, 0.8333, 0.1269], ["N", 0.5, 0.3333, 0.1269], ["N", 0.6667, 0.6667, 0.1269], ["N", 0.8333, 1.0, 0.1269], ["N", 0.6667, 0.1667, 0.1269], ["N", 0.8333, 0.5, 0.1269], ["N", 0.0, 0.8333, 0.1269], ["N", 1.0, 0.3333, 0.1269], ["Ga", 0.1667, 0.6667, 0.1695], ["Ga", 0.3333, 1.0, 0.1695], ["Ga", 0.1667, 0.1667, 0.1695], ["Ga", 0.3333, 0.5, 0.1695], ["Ga", 0.5, 0.8333, 0.1695], ["Ga", 0.5, 0.3333, 0.1695], ["Ga", 0.6667, 0.6667, 0.1695], ["Ga", 0.8333, 1.0, 0.1695], ["Ga", 0.6667, 0.1667, 0.1695], ["Ga", 0.8333, 0.5, 0.1695], ["Ga", 0.0, 0.8333, 0.1695], ["Ga", 1.0, 0.3333, 0.1695], ["N", 0.0, 0.5, 0.1834], ["N", 0.1667, 0.8333, 0.1834], ["N", 0.0, 0.0, 0.1834], ["N", 0.1667, 0.3333, 0.1834], ["N", 0.3333, 0.6667, 0.1834], ["N", 0.3333, 0.1667, 0.1834], ["N", 0.5, 0.5, 0.1834], ["N", 0.6667, 0.8333, 0.1834], ["N", 0.5, 0.0, 0.1834], ["N", 0.6667, 0.3333, 0.1834], ["N", 0.8333, 0.6667, 0.1834], ["N", 0.8333, 0.1667, 0.1834], ["Ga", 0.0, 0.5, 0.226], ["Ga", 0.1667, 0.8333, 0.226], ["Ga", 0.0, 0.0, 0.226], ["Ga", 0.1667, 0.3333, 0.226], ["Ga", 0.3333, 0.6667, 0.226], ["Ga", 0.3333, 0.1667, 0.226], ["Ga", 0.5, 0.5, 0.226], ["Ga", 0.6667, 0.8333, 0.226], ["Ga", 0.5, 0.0, 0.226], ["Ga", 0.6667, 0.3333, 0.226], ["Ga", 0.8333, 0.6667, 0.226], ["Ga", 0.8333, 0.1667, 0.226], ["N", 0.1667, 0.6667, 0.2399], ["N", 0.3333, 1.0, 0.2399], ["N", 0.1667, 0.1667, 0.2399], ["N", 0.3333, 0.5, 0.2399], ["N", 0.5, 0.8333, 0.2399], ["N", 0.5, 0.3333, 0.2399], ["N", 0.6667, 0.6667, 0.2399], ["N", 0.8333, 1.0, 0.2399], ["N", 0.6667, 0.1667, 0.2399], ["N", 0.8333, 0.5, 0.2399], ["N", 0.0, 0.8333, 0.2399], ["N", 1.0, 0.3333, 0.2399], ["H", 0.3333, 1.0, 0.2621], ["H", 0.1667, 0.1667, 0.2621], ["H", 0.3333, 0.5, 0.2621], ["H", 0.5, 0.8333, 0.2621], ["H", 0.6667, 0.6667, 0.2621], ["H", 0.6667, 0.1667, 0.2621], ["H", 0.8333, 0.5, 0.2621], ["H", 0.0, 0.8333, 0.2621], ["H", 1.0, 0.3333, 0.2621], ["O", 0.7023, 0.0298, 0.6971], ["N", 0.4534, 0.3203, 0.8079], ["O", 0.4619, 0.4779, 0.7541], ["O", 0.8718, 0.6568, 0.6515], ["O", 0.1739, 0.7955, 0.8421], ["N", 0.121, 0.4898, 0.9022], ["Tb", 0.0737, 0.8272, 0.6738], ["Tb", 0.8754, 0.0061, 0.927], ["O", 0.0245, 0.1183, 0.7115], ["O", 0.3031, 0.105, 0.8561], ["O", 0.2335, 0.0182, 0.6948], ["N", 0.6439, 0.816, 0.9566], ["Tb", 0.9149, 0.3344, 0.9358], ["O", 0.2557, 0.4366, 0.7043], ["N", 0.0433, 0.5635, 0.9569], ["N", 0.6102, 0.9849, 0.7621], ["O", 0.4852, 0.4822, 0.9625], ["Tb", 0.5258, 0.8852, 0.9201], ["O", 0.1737, 0.1855, 0.766], ["Tb", 0.7094, 0.1248, 0.8016], ["Tb", 0.9973, 0.7534, 0.9386], ["O", 0.1088, 0.9736, 0.8133], ["O", 0.6885, 0.5132, 0.713], ["Ta", 0.3197, 0.0014, 0.936], ["Tb", 0.6628, 0.1715, 0.8713], ["Tb", 0.0955, 0.9273, 0.8654], ["O", 0.8407, 0.1377, 0.96], ["Tb", 0.6929, 0.4363, 0.8089], ["O", 0.0652, 0.6424, 0.6939], ["O", 0.5637, 0.4668, 0.9105], ["Tb", 0.4922, 0.5315, 0.7104], ["O", 0.2868, 0.7841, 0.9212], ["O", 0.9556, 0.8393, 0.7073], ["O", 0.1786, 0.4945, 0.7704], ["O", 0.3557, 0.8052, 0.7193], ["O", 0.4167, 0.6254, 0.9239], ["O", 0.4088, 0.3004, 0.7043], ["O", 0.2982, 0.8011, 0.781], ["O", 0.5175, 0.0447, 0.8277], ["Tb", 0.1348, 0.4926, 0.6752], ["Tb", 0.73, 0.8618, 0.8577], ["Tb", 0.0331, 0.4077, 0.8077], ["O", 0.9351, 0.5375, 0.822], ["O", 0.7395, 0.3368, 0.9647], ["Tb", 0.378, 0.581, 0.8749], ["O", 0.9102, 0.9036, 0.7664], ["Ta", 0.4197, 0.9254, 0.7534], ["O", 0.7285, 0.7542, 0.9053], ["O", 0.6997, 0.2987, 0.7753], ["O", 0.9699, 0.388, 0.7165], ["O", 0.0467, 0.2176, 0.9194], ["Tb", 0.4682, 0.163, 0.6796], ["Tb", 0.5909, 0.3058, 0.9327], ["N", 0.3538, 0.1745, 0.9541], ["Tb", 0.0013, 0.0838, 0.7991], ["Tb", 0.3401, 0.0854, 0.8094], ["O", 0.947, 0.4277, 0.6477], ["Tb", 0.7703, 0.1875, 0.7322], ["O", 0.15, 0.3296, 0.6484], ["O", 0.4805, 0.0882, 0.9086], ["O", 0.551, 0.5723, 0.8548], ["O", 0.7497, 0.6297, 0.7855], ["O", 0.223, 0.5667, 0.8409], ["Tb", 0.6644, 0.8088, 0.7756], ["O", 0.9225, 0.2237, 0.7749], ["Ta", 0.2099, 0.5943, 0.9347], ["O", 0.4812, 0.6924, 0.803], ["Tb", 0.3619, 0.4615, 0.7958], ["O", 0.6547, 0.3683, 0.8559], ["Tb", 0.8344, 0.9352, 0.6901], ["O", 0.3403, 0.1951, 0.6465], ["O", 0.9741, 0.9369, 0.9592], ["O", 0.4745, 0.9834, 0.9596], ["Tb", 0.7411, 0.5818, 0.8772], ["O", 0.1371, 0.2927, 0.8235], ["Tb", 0.0502, 0.2487, 0.8705], ["O", 0.0085, 0.9918, 0.6526], ["O", 0.1989, 0.4306, 0.9612], ["O", 0.4981, 0.8106, 0.8692], ["O", 0.1909, 0.8679, 0.9646], ["O", 0.7669, 0.3316, 0.9051], ["Tb", 0.8134, 0.4572, 0.6835], ["O", 0.7643, 0.9586, 0.8135], ["Tb", 0.9756, 0.7509, 0.8045], ["Tb", 0.2018, 0.208, 0.6796], ["O", 0.7219, 0.03, 0.8964], ["O", 0.9644, 0.6863, 0.8934], ["O", 0.8614, 0.2474, 0.8424], ["O", 0.279, 0.3493, 0.8841], ["O", 0.776, 0.6407, 0.9591], ["Tb", 0.2762, 0.326, 0.9312], ["O", 0.9545, 0.0221, 0.8719], ["O", 0.6616, 0.8275, 0.6533], ["O", 0.4689, 0.9878, 0.6514], ["O", 0.1619, 0.9553, 0.9127], ["N", 0.3726, 0.0683, 0.7553], ["Tb", 0.1095, 0.3105, 0.7406], ["O", 0.0336, 0.7328, 0.757], ["O", 0.3288, 0.6669, 0.6528], ["O", 0.6451, 0.33, 0.6514], ["O", 0.6424, 0.2546, 0.7115], ["Ta", 0.6165, 0.6471, 0.9393], ["Tb", 0.3773, 0.7971, 0.8268], ["Tb", 0.1404, 0.6347, 0.7398], ["O", 0.8581, 0.7578, 0.8452], ["Tb", 0.822, 0.6894, 0.74], ["O", 0.6632, 0.7594, 0.7223], ["Tb", 0.1257, 0.9977, 0.7398], ["Tb", 0.5065, 0.8544, 0.6804], ["Tb", 0.0591, 0.5981, 0.8641], ["Tb", 0.5208, 0.3035, 0.7475], ["Tb", 0.4357, 0.3244, 0.8579]]}, "definitions": "The barrier for holes is the channel's valence edge less the insulator's, and that for electrons is the insulator's conduction edge less the channel's. By our own rule, the glass's valence edge passes over one filled level for every 20 anions, which in oxides usually puts it 0.2 to 0.7 eV under the highest, and with nitrogen can put it further. Its conduction edge passes over up to as many empty levels that are spread over fewer than ten atoms.", "run_times": ["r²SCAN and HSE06 on the channel's crystal in our DFT code (4 atoms): 11 s on 16 vCPUs (Intel Xeon).", "melt, quench and vibrations of the glass with PET-MAD, 6 runs (101 atoms): 936 to 1,481 s each on 4 vCPUs (AMD EPYC, Intel Xeon).", "r²SCAN relaxation of the glass in our DFT code, 6 runs (101 atoms): 205 to 539 s each on 16 vCPUs (AMD EPYC, Intel Xeon).", "levels of the glass in our DFT code, once with HSE06 and twice with dielectric-dependent PBE0, 6 runs (101 atoms): 246 to 624 s each on 16 vCPUs (AMD EPYC, Intel Xeon).", "melt and quench of the insulator on the channel with PET-MAD, 10 runs (280 atoms): 684 to 1,571 s each on 16 vCPUs (AMD EPYC, Intel Xeon).", "r²SCAN relaxation of the stack in our DFT code, 10 runs (370 atoms): 398 to 1,507 s each on 16 vCPUs (AMD EPYC, Intel Xeon)."]}